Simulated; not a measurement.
{"material": "amorphous In₆₉Zn₃₁ oxide", "nominal_atomic_percent": {"In": 29.42, "O": 57.36, "Zn": 13.22}, "how_its_cells_were_made": "The learned potential PET-MAD-S 1.6 cooled 6 melts of about 102 atoms (starting temperature 2900 to 3300 K) at 68 to 210 K/ps, with its pressure corrected to DFT's, to 45% of their starting temperature, and then to 300 K in a few ps. VASP, in r²SCAN+rVV10 without spin, then relaxed each glass's atoms and volume at 0 K. Springs kept the hot anions from pairing. So fast a quench leaves more disorder than a real glass has, and the composition may really crystallise or unmix.", "cell": "Number 3 of 6. One cell's values scatter about the glass's.", "atoms_in_the_cell": {"In": 30, "O": 58, "Zn": 13}, "structure": {"method": "A learned potential's quench, last relaxed in r²SCAN+rVV10 by our DFT code.", "cubic_cell_side_angstrom": 10.896, "positions_angstrom": {"In": [[0.11, 6.97, 5.03], [3.12, 2.65, 0.67], [10.45, 9.67, 9.06], [8.61, 6.62, 7.39], [3.27, 8.8, 3.96], [3.01, 5.62, 3.42], [5.24, 5.21, 5.86], [10.56, 6.92, 1.78], [2.5, 0.0, 9.2], [5.76, 8.09, 5.9], [8.56, 1.71, 2.67], [5.3, 7.5, 1.73], [10.89, 1.18, 0.38], [2.89, 5.89, 0.12], [0.29, 3.87, 2.27], [10.83, 1.95, 5.54], [5.33, 0.03, 0.81], [8.83, 9.96, 5.74], [9.18, 4.12, 10.41], [7.15, 2.12, 5.93], [8.59, 1.45, 8.65], [0.42, 4.88, 7.51], [3.36, 2.42, 6.05], [6.05, 10.67, 3.89], [8.38, 9.81, 0.94], [2.32, 7.58, 7.32], [5.37, 2.31, 8.74], [2.31, 9.08, 0.91], [5.3, 3.09, 3.41], [6.08, 3.85, 0.3]], "O": [[6.89, 6.39, 6.22], [7.39, 7.42, 8.95], [4.63, 3.72, 7.27], [8.82, 5.87, 3.29], [2.83, 9.56, 7.61], [2.02, 1.17, 5.05], [1.3, 3.09, 6.82], [1.35, 7.32, 0.42], [5.06, 1.9, 10.75], [2.53, 4.47, 1.63], [10.63, 5.19, 0.68], [5.35, 5.3, 2.2], [7.23, 8.99, 4.64], [6.69, 9.76, 10.58], [0.85, 5.73, 3.38], [4.27, 6.6, 7.57], [9.95, 3.02, 3.92], [1.32, 2.04, 1.9], [8.75, 10.2, 7.8], [1.69, 8.54, 5.32], [0.67, 0.3, 7.89], [9.45, 7.99, 6.04], [6.83, 3.94, 4.93], [9.25, 0.16, 10.23], [4.43, 6.89, 4.66], [6.98, 3.16, 2.17], [9.8, 5.34, 6.1], [4.61, 9.79, 5.24], [6.66, 1.09, 7.67], [1.89, 5.51, 9.07], [1.62, 5.99, 6.21], [9.61, 2.74, 1.17], [7.62, 5.29, 0.37], [7.36, 7.88, 1.78], [9.82, 0.05, 2.05], [10.21, 2.6, 9.42], [3.68, 10.17, 10.74], [3.81, 4.06, 4.6], [10.63, 10.77, 5.11], [9.59, 8.12, 0.14], [0.95, 10.21, 10.61], [7.3, 3.1, 9.54], [4.11, 1.68, 2.33], [4.86, 9.51, 2.48], [9.78, 5.54, 8.86], [9.12, 2.26, 6.73], [4.51, 7.21, 10.69], [1.95, 10.03, 2.77], [5.67, 9.09, 7.72], [3.19, 7.42, 2.29], [7.91, 0.73, 4.56], [7.03, 0.3, 2.05], [5.24, 1.61, 4.97], [4.21, 4.28, 10.23], [3.76, 1.21, 7.83], [10.21, 8.23, 3.34], [1.92, 1.88, 10.08], [0.45, 7.96, 8.34]], "Zn": [[8.77, 4.51, 4.73], [2.45, 1.02, 3.16], [0.06, 10.04, 3.32], [0.16, 6.74, 9.84], [1.42, 10.31, 6.23], [7.91, 7.13, 10.78], [7.33, 5.2, 2.37], [3.63, 4.94, 8.43], [7.22, 9.53, 8.78], [4.53, 10.5, 7.08], [5.35, 7.54, 8.99], [8.24, 7.71, 3.62], [0.9, 2.19, 8.46]]}}, "density": {"method": "The volume that VASP's r²SCAN+rVV10 gave after the learned potential's quench.", "known_error": "It was 4% from the measured density (root mean square) in 45 oxide glasses and dense films.", "g_per_cm3": 6.7}, "thermal_conductivity": {"method": "Calculated by the harmonic theory of Allen and Feldman, in r²SCAN+rVV10 without spin, by our plane-wave PAW DFT code. That relaxed the cell's atoms again at its volume, to 0.003 eV/Å, and found its force constants by perturbation theory, at 500 eV and Γ. They were interpolated to 4×4×4 wavevectors, with the long-ranged forces of the Born charges. A mode's diffusivity sums its couplings to the others by the heat flux, and we gave that sum's delta function a Gaussian's standard deviation of 0.95 meV, which is four spacings of the lower half of the modes. The modes have Bose–Einstein statistics, and the structure is frozen at every temperature. Anharmonicity, the long free paths of sound waves, any electrons' heat and a film's interfaces are left out.", "known_error": "It usually reads low, and it failed its check on films. For about 55 bulk oxide glasses at room temperature, it gave a median 0.8 of the measured value, and 0.65 to 1.1 for eight in ten. About a quarter of those were measured as diffusivities, which we multiplied by our own heat capacities. For 19 oxide and nitride films the median was 0.8 too, but that range was 0.5 to 1.6, and it predicted the changes between one laboratory's films no better than assuming none. In–Zn and In–Ga–Zn oxides read 0.45 to 0.75, and no oxide of Hf or Zr could be checked. Other temperatures are nearly unchecked, and the cold values can be much lower still, as Si₃N₄'s was at 100 K.", "at_300_k_w_per_m_k": 0.883, "along_x_y_and_z_at_300_k_w_per_m_k": [0.861, 0.908, 0.881], "by_temperature_w_per_m_k": {"100 K": 0.507, "150 K": 0.662, "200 K": 0.767, "250 K": 0.836, "300 K": 0.883, "400 K": 0.938, "500 K": 0.967, "600 K": 0.984}}, "dielectric_response": {"method": "Perturbation theory in r²SCAN+rVV10 by our DFT code, on a shifted 2×2×2 mesh, with the ions' part from the harmonic modes at Γ. One soft mode can dominate that part in a cell.", "known_error": "These weren't themselves checked against measurements. In 356 oxide cells both constants were a median 2% above those of a method in VASP, whose static constant erred by about 25% against measured oxides. That one was 1.6 to 1.8 times too high for five of nine films with much La or Zr, and only 0.4 to 0.6 of the four highest measured constants, those of Nb₂O₅, SrTa₂O₆, LaLuO₃ and a bismuth borate.", "electronic_dielectric_constant": 4.59, "static_dielectric_constant": 17.0, "mean_born_charges_e": {"In": 3.26, "O": -2.17, "Zn": 2.13}}, "notes_on_the_results": {"remarks": ["3 of the 6 melts showed Bragg peaks at first, and ended amorphous only when cooled again, faster."]}, "run_times": ["r²SCAN+rVV10 relaxation, perturbation theory with a field and Allen–Feldman sums in our DFT code (101 atoms): 683 s on 16 vCPUs (AMD EPYC)."]}